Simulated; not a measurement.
{"formula": "La2Ni4GaP3", "space_group": "P-4m2", "property": "plasma frequency and Fermi velocity", "method": {"name": "r²SCAN", "program": "The DFT code and BoltzTraP2 26.3.1", "known_error": "In our tests on 28 metals, its plasma frequencies missed the measured ones by 13% in the median and were mostly too high, most of all in the magnets Fe and FeSn, at 1.7 and 2.6 times the measured."}, "notes": ["BoltzTraP2 interpolated the bands from 840 irreducible k-points. The sums over the Fermi surface are at 300 K, without spin–orbit coupling. The plasma frequency is Drude's, unscreened. All electrons are taken to have one mean free path λ, which isn't calculated. Correlations that make electrons heavier are left out."], "values": {"plasma_frequency_eV": 3.86, "rms_fermi_velocity_1e5_m_per_s": 4.25, "resistivity_times_mean_free_path_1e-16_ohm_m2": 14.8, "lowest_plasma_frequency_eV": 2.88, "highest_plasma_frequency_eV": 4.27, "resistivity_times_mean_free_path_along_best_axis_1e-16_ohm_m2": 12.0, "resistivity_times_mean_free_path_along_worst_axis_1e-16_ohm_m2": 28.0}, "structure": {"cell": {"a": 4.057, "c": 9.522}, "sites": [["La", "2g", 0, 0.5, 0.2438], ["Ni", "1a", 0, 0, 0], ["Ni", "1b", 0.5, 0.5, 0], ["Ni", "2g", 0, 0.5, 0.6271], ["Ga", "1c", 0.5, 0.5, 0.5], ["P", "1d", 0, 0, 0.5], ["P", "2g", 0, 0.5, 0.8742]], "relaxed_in": "r²SCAN", "starting_structure": "a calculated one from the Alexandria database"}, "ground_state": {"method": "r²SCAN", "program": "dft", "energy_above_hull_meV_per_atom": 54, "magnetic_order": "none"}, "notes_on_the_results": {"notes": ["The plasma frequency is 4.27 eV in the ab plane and 2.88 along c, with a root mean square of 3.86. On their own k-mesh, these sums have 0.49 states per eV and atom at the Fermi level.", "The resistivity times λ is 12.0 × 10⁻¹⁶ Ω m² in the ab plane and 28.0 along c, with a harmonic mean of 14.8."]}, "run_times": {"this_property": ["r²SCAN single point with band energies (10 atoms, 294 k-points, bands at 60 k-points): 24 s on 4 vCPUs (AMD EPYC).", "r²SCAN single point with band energies, 6 runs (10 atoms, 294 k-points): from 11 s (bands at 135 k-points) to 32 s (bands at 840 k-points) on 16 vCPUs (AMD EPYC), summing to 2.3 min.", "BoltzTraP2, band interpolation and Boltzmann transport, 4 runs (10 atoms, 6 bands): from 3 s (60 irreducible k-points) to 8 s (840 irreducible k-points) on 4 vCPUs (AMD EPYC), summing to 17 s.", "Together these used 40 vCPU-minutes."]}}